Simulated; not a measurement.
{"subject": "Si₃Ge with As on 4.17% of the Si sites (1.5×10²¹ cm⁻³)", "series": ["Dopants on 4.17% of the Si sites of Si₃Ge (1.5×10²¹ cm⁻³)", "As on Si in Si₃Ge"], "host": {"name": "Si₃Ge", "space_group": "P-4m2", "conventional_vectors_ang": {"a": [0.0, -3.886, 0.0], "b": [3.886, 0.0, 0.0], "c": [0.0, 0.0, 5.493]}, "about": "Its lattice was relaxed beforehand in our DFT code, with r²SCAN. It's an ordered model of an alloy whose real crystals are usually disordered.", "conduction_edge_at": "M", "valence_edge_at": "Γ"}, "cell": {"about": "One neutral dopant in a periodic cell with the undoped lattice, so the dopants form an ordered array, all of them substitutional, with no pairs, clusters or compensating defects. It doesn't show whether so much can be dissolved, or how much of it would be active in a real sample. In particular, one neutral dopant can't form a negative DX centre by taking another's electron.", "formula": "Ge8Si23As", "nearest_dopants_apart_ang": 9.5, "vectors_ang": [[0.0, 7.771, 5.493], [7.771, 0.0, -5.493], [0.0, 7.771, -5.493]]}, "structure": {"method": "r²SCAN in VASP 6.6.1 (our patched build), on a k-mesh of 3×3×3, through Γ, with our own optimiser. PBEsol first relaxed 12 starts with no symmetry in a cell of 64 atoms: the dopant on each of the 2 distinct sites, and on the best one or two, with its neighbours moved out or in, with a bond broken in either of two ways, and shaken. r²SCAN then relaxed the lowest few there, each with the symmetry that it nearly had, and the best once more with no symmetry and a bond stretched. The lowest, and up to three others that might be lower at this concentration, were then relaxed in this cell. A form with less symmetry is taken only if it's lower by about 0.03 eV. In r²SCAN, a dopant whose valence differs from the replaced atom's began with a moment, and unless one is given lost it, or was lower without it. A hybrid's own relaxation, which wasn't run, might trap a carrier that this leaves free.", "site": "Si 2g, beside 2 Si and 2 Ge", "point_group": "mm2", "keeps_the_site's_symmetry": true, "dopant's_move_ang": 0.01, "bonds_ang": ["Si 2.426", "Si 2.426", "Ge 2.489", "Ge 2.489"], "the_replaced_atom's_bonds_ang": ["Si 2.362", "Si 2.362", "Ge 2.396", "Ge 2.396"], "atoms_near_the_dopant_ang": ["As 0.000 0.000 0.000", "Si 1.995 0.000 1.381", "Si -1.995 0.000 1.381", "Ge 0.000 -2.017 -1.460", "Ge 0.000 2.016 -1.460", "Si 1.935 -1.957 2.684", "Si -1.935 1.957 2.684", "Si 1.935 1.957 2.684", "Si -1.935 -1.957 2.684", "Si 3.889 0.000 -0.015", "Si -3.889 0.000 -0.016", "Si 0.000 3.898 0.020", "Si 0.000 -3.899 0.020", "Si -1.964 -1.935 -2.825", "Si 1.964 -1.935 -2.825", "Si -1.964 1.935 -2.825", "Si 1.964 1.935 -2.825"], "other_forms": [{"energy_over_it_eV": 0.06, "site": "Si 1c, beside 4 Si", "point_group": "-42m", "keeps_the_site's_symmetry": true, "dopant's_move_ang": 0.0, "bonds_ang": ["Si 2.430", "Si 2.430", "Si 2.430", "Si 2.430"]}], "notes": ["Another site or form lies close, and the other methods might prefer it."]}, "lattice_strain": {"method": "r²SCAN in VASP 6.6.1 (our patched build): the doped cell's stress, less the undoped cell's and corrected for the plane waves' cutoff and the forces left on its atoms, over the host's stiffness. This is the strain that would free the cell, to first order, averaged over the dopant's orientations. It includes the free carriers' own effect. The bands below are at the undoped lattice, and the gap's further change is the undoped host's under this strain, in r²SCAN.", "known_error": "Against measured lattices, for 17 dopants in Si, Ge, diamond, GaAs, GaSb and two oxides, the median error in the strain over the dopants' density was 0.25 Å³, or 9%, with every sign right, which passed our check. In those oxides, Nb's in SrTiO₃ was 1% too large, and Sn's in In₂O₃ 37% too small. It has no layered host. ", "mean_linear_strain_percent": 0.056, "by_axis_percent": {"across c": 0.029, "along c": 0.109}, "linear_strain_over_the_dopants'_density_ang3": 0.37, "gap's_further_change_eV": -0.001}, "bands": {"method": "Each method is a self-consistent run in VASP 6.6.1 (our patched build) on the structure above, with a Gaussian smearing of 0.08 eV and no spin–orbit coupling. Our own script unfolds its orbitals by projecting them on the host's Bloch states. A doped cell's band edge is where most of the weight of the host's edge state has gone, so the dopant's own states may lie in the gap beyond it. Where the dopant splits degenerate states, an edge or valley is the mean of those that fold onto one k-point of the cell. Changes are from the same cell with no dopant, and an edge's own shift is against the mean potential at the cores of the host's atoms beyond the dopant's neighbours. A share on an atom is that of the weight within all the atoms' spheres. Carriers count as free where over half of their orbital (or 35%, if that gives a whole number of them) lies on the host's few states nearest the edge, or nearly all on its nearest dozen, and the edge itself holds some. Two filled orbitals that share one such state evenly count as one. The plane waves reach 330 eV, with the PAW files As_GW, Ge_GW and Si_GW. The undoped host's Fermi surface for that many carriers comes from fine k-meshes of its primitive cell, in the same method, at 0 K, and gives the rigid bands' values. The unfolded band's shift and slope at 4 pairs of k-points then give the values with the dopant, and those with the same carriers in a uniform background in its place. Those points lie away from the array's Bragg planes, on HSE06's surface for the nearest of 0.5, 1, 2 or 3 carriers in the cell. An ordered array also slows an orbital just by mixing in the host's states that it folds nearby, as a random alloy wouldn't. So the slope is divided by that which the same mixture of up to 14 of the nearest would have in the rigid bands. The Fermi level and the edges keep the array's repulsion between those states, except among nearly level ones, whose mean is taken. The optical mass is ne²/ε₀ωp², with ωp unscreened, so a measured plasma edge lies lower by about √ε∞. It has no enhancement by phonons. None of these functionals has the carriers' dynamical screening, which narrows a real doped crystal's gap, and only the hybrid has part of their exchange.", "known_error": "The masses missed our check against measured plasma energies: for 10 pairs of host and dopant, HSE06's median error was 32%, and the meta-GGAs' 19 to 34%. In HSE06, Mo in In₂O₃ got no mass, and counts as a miss. P in Ge was within 1%, Sn in In₂O₃ about 10% too light, C in GaAs 45% too heavy, and Nb in SrTiO₃ 65% too light. Two labs' masses for Al in ZnO themselves differ by a factor of 1.8. The rise of the absorption edge, or of the Fermi level over the valence edge, missed our check: for 10 donors in oxides and GaN, HSE06's was always above the measured one, by a median of 0.24 eV, or 82%, and the meta-GGAs' by 0.23 to 0.29 eV. It had the right order in 39 of the 41 pairs of one lab's samples that differ by over 0.05 eV. The gap's narrowing by carriers missed our check: for Si in β-Ga₂O₃ and Zn in GaAs, HSE06 gave only about 12% of that inferred from measurements, and the meta-GGAs about 5%. In our tests on F in ZnO and Al in Si, a cutoff of 620 eV with finer grids moved the meta-GGAs' change of gap, Fermi level and mass by at most 1%. For Al in 54 atoms of Si, a finer k-mesh moved HSE06's by 3%, 1% and under 1%. The array's shape matters. For 147 dopants in two shapes of cell, scaled to one concentration, r²SCAN's change of gap differed by a median of 0.012 eV (28% of it), and for one in ten by over 0.04 eV, or more than its own size. Between two shapes of cell, for 120 donors and acceptors in r²SCAN, the dopant's effect on the Fermi level differed by a median of 0.006 eV (2% of its depth), and for one in ten by over 0.04 eV (9%). Its effect on the mass differed by under 4% of the mass for nine in ten. ", "HSE06, a screened hybrid": {"k_mesh": "2×2×2, shifted off Γ", "spin": "It was run without spin.", "outcome": "Each dopant gives 1 free electron to the host's conduction band, or 1.5×10²¹ cm⁻³.", "undoped_gap_eV": 0.905, "gap_change_eV": -0.013, "conduction_edge": {"shift_eV": -0.11, "weight_kept_percent": 99, "on_the_dopant_percent": 2.9}, "valence_edge": {"shift_eV": -0.097, "weight_kept_percent": 98, "on_the_dopant_percent": 3.1}, "next_valleys": [{"band": "conduction", "at": "0.33 of the way from Γ to Z", "from_the_edge_when_undoped_eV": 0.18, "change_eV": -0.036}], "free_electrons": {"with_the_dopant": {"fermi_level_above_the_conduction_edge_eV": 0.496, "fermi_level_above_the_valence_edge_eV": 1.388, "optical_mass_in_electron_masses": 0.453, "unscreened_plasma_energy_eV": 2.14}, "undoped_in_a_uniform_background": {"gap_change_eV": -0.058, "fermi_level_above_the_conduction_edge_eV": 0.549, "optical_mass_in_electron_masses": 0.437, "unscreened_plasma_energy_eV": 2.18}, "undoped_with_rigid_bands": {"fermi_level_above_the_conduction_edge_eV": 0.54, "optical_mass_in_electron_masses": 0.445, "optical_mass_by_axis": {"across c": 0.434, "along c": 0.469}, "unscreened_plasma_energy_eV": 2.16, "states_at_the_fermi_level_per_eV_cm3": 6.8e+21}}, "band_at_the_fermi_surface": {"slope_over_the_undoped_band's": 0.98, "at_each_pair_of_k_points": [1.0, 0.94, 0.99, 1.0], "with_only_the_seven_nearest_put_down_to_the_array": 0.97, "with_the_array's_own_slowing": 0.95, "weight_kept_percent": 91, "on_the_dopant_percent": 7.2, "mostly_in_its_shell": "s", "on_the_replaced_atom_when_undoped_percent": 3.0}}, "r²SCAN, a meta-GGA": {"k_mesh": "6×6×6, shifted off Γ", "spin": "It was run without spin.", "outcome": "Each dopant gives 1 free electron to the host's conduction band, or 1.5×10²¹ cm⁻³.", "undoped_gap_eV": 0.553, "gap_change_eV": 0.034, "conduction_edge": {"shift_eV": -0.065, "weight_kept_percent": 98, "on_the_dopant_percent": 2.8}, "valence_edge": {"shift_eV": -0.099, "weight_kept_percent": 98, "on_the_dopant_percent": 3.2}, "next_valleys": [{"band": "conduction", "at": "0.33 of the way from Γ to Z", "from_the_edge_when_undoped_eV": 0.189, "change_eV": -0.046}], "free_electrons": {"with_the_dopant": {"fermi_level_above_the_conduction_edge_eV": 0.481, "fermi_level_above_the_valence_edge_eV": 1.068, "optical_mass_in_electron_masses": 0.477, "unscreened_plasma_energy_eV": 2.09}, "undoped_in_a_uniform_background": {"gap_change_eV": -0.006, "fermi_level_above_the_conduction_edge_eV": 0.534, "optical_mass_in_electron_masses": 0.459, "unscreened_plasma_energy_eV": 2.13}, "undoped_with_rigid_bands": {"fermi_level_above_the_conduction_edge_eV": 0.539, "optical_mass_in_electron_masses": 0.459, "optical_mass_by_axis": {"across c": 0.445, "along c": 0.491}, "unscreened_plasma_energy_eV": 2.13, "states_at_the_fermi_level_per_eV_cm3": 7e+21}, "rigid_bands'_change_with_spin_orbit_coupling": {"fermi_level's_depth_eV": 0.0, "optical_mass_percent": 0}}, "band_at_the_fermi_surface": {"slope_over_the_undoped_band's": 0.96, "at_each_pair_of_k_points": [0.96, 0.92, 0.97, 0.99], "with_only_the_seven_nearest_put_down_to_the_array": 0.95, "with_the_array's_own_slowing": 0.93, "weight_kept_percent": 90, "on_the_dopant_percent": 7.3, "mostly_in_its_shell": "s", "on_the_replaced_atom_when_undoped_percent": 3.0}}, "TASK, a meta-GGA made for band gaps": {"k_mesh": "6×6×6, shifted off Γ", "spin": "It was run without spin.", "outcome": "Each dopant gives 1 free electron to the host's conduction band, or 1.5×10²¹ cm⁻³.", "undoped_gap_eV": 0.756, "gap_change_eV": 0.012, "conduction_edge": {"shift_eV": -0.097, "weight_kept_percent": 98, "on_the_dopant_percent": 3.0}, "valence_edge": {"shift_eV": -0.109, "weight_kept_percent": 98, "on_the_dopant_percent": 3.2}, "next_valleys": [{"band": "conduction", "at": "0.33 of the way from Γ to Z", "from_the_edge_when_undoped_eV": 0.254, "change_eV": -0.042}], "free_electrons": {"with_the_dopant": {"fermi_level_above_the_conduction_edge_eV": 0.554, "fermi_level_above_the_valence_edge_eV": 1.322, "optical_mass_in_electron_masses": 0.473, "unscreened_plasma_energy_eV": 2.1}, "undoped_in_a_uniform_background": {"gap_change_eV": -0.044, "fermi_level_above_the_conduction_edge_eV": 0.622, "optical_mass_in_electron_masses": 0.449, "unscreened_plasma_energy_eV": 2.15}, "undoped_with_rigid_bands": {"fermi_level_above_the_conduction_edge_eV": 0.611, "optical_mass_in_electron_masses": 0.452, "optical_mass_by_axis": {"across c": 0.436, "along c": 0.487}, "unscreened_plasma_energy_eV": 2.14, "states_at_the_fermi_level_per_eV_cm3": 6.1e+21}}, "band_at_the_fermi_surface": {"slope_over_the_undoped_band's": 0.96, "at_each_pair_of_k_points": [0.93, 0.91, 0.97, 0.99], "with_only_the_seven_nearest_put_down_to_the_array": 0.94, "with_the_array's_own_slowing": 0.91, "weight_kept_percent": 90, "on_the_dopant_percent": 7.5, "mostly_in_its_shell": "s", "on_the_replaced_atom_when_undoped_percent": 3.0}}, "LAK, a meta-GGA made for gaps and bonding": {"k_mesh": "6×6×6, shifted off Γ", "spin": "It was run without spin.", "outcome": "Each dopant gives 1 free electron to the host's conduction band, or 1.5×10²¹ cm⁻³.", "undoped_gap_eV": 0.929, "gap_change_eV": 0.024, "conduction_edge": {"shift_eV": -0.075, "weight_kept_percent": 99, "on_the_dopant_percent": 3.4}, "valence_edge": {"shift_eV": -0.099, "weight_kept_percent": 98, "on_the_dopant_percent": 3.0}, "next_valleys": [{"band": "conduction", "at": "0.33 of the way from Γ to Z", "from_the_edge_when_undoped_eV": 0.156, "change_eV": -0.042}], "free_electrons": {"with_the_dopant": {"fermi_level_above_the_conduction_edge_eV": 0.442, "fermi_level_above_the_valence_edge_eV": 1.395, "optical_mass_in_electron_masses": 0.492, "unscreened_plasma_energy_eV": 2.06}, "undoped_in_a_uniform_background": {"gap_change_eV": 0.001, "fermi_level_above_the_conduction_edge_eV": 0.492, "optical_mass_in_electron_masses": 0.472, "unscreened_plasma_energy_eV": 2.1}, "undoped_with_rigid_bands": {"fermi_level_above_the_conduction_edge_eV": 0.499, "optical_mass_in_electron_masses": 0.472, "optical_mass_by_axis": {"across c": 0.455, "along c": 0.507}, "unscreened_plasma_energy_eV": 2.1, "states_at_the_fermi_level_per_eV_cm3": 7.3e+21}}, "band_at_the_fermi_surface": {"slope_over_the_undoped_band's": 0.96, "at_each_pair_of_k_points": [0.94, 0.91, 0.97, 0.98], "with_only_the_seven_nearest_put_down_to_the_array": 0.94, "with_the_array's_own_slowing": 0.92, "weight_kept_percent": 89, "on_the_dopant_percent": 7.8, "mostly_in_its_shell": "s", "on_the_replaced_atom_when_undoped_percent": 3.0}}, "agreement": "The methods agree on the number of free carriers. At the undoped lattice the gap narrows in HSE06, and widens in r²SCAN, TASK and LAK. Against the rigid bands', the optical mass changes by no more than 8% in HSE06, r²SCAN, TASK and LAK."}, "run_times": ["PBEsol relaxation of a doped cell in VASP, 12 runs (64 atoms): 219 to 383 s each on 8 vCPUs (AMD EPYC, Intel Xeon).", "r²SCAN relaxation of a doped cell in VASP, 2 runs (64 atoms): 487 to 882 s each on 32 vCPUs (AMD EPYC, Intel Xeon).", "r²SCAN relaxation of a doped cell in VASP (64 atoms): 641 s on 16 vCPUs (AMD EPYC).", "r²SCAN relaxation of a doped cell in VASP, 2 runs (32 atoms): 227 to 275 s each on 8 vCPUs (AMD EPYC).", "r²SCAN bands of the doped cell in VASP (32 atoms): 368 s on 16 vCPUs (Intel Xeon).", "r²SCAN stress of the doped cell in VASP (32 atoms): 608 s on 16 vCPUs (Intel Xeon).", "r²SCAN stress of the undoped cell in VASP (32 atoms): 697 s on 8 vCPUs (AMD EPYC).", "r²SCAN bands of the undoped cell in VASP (32 atoms): 266 s on 16 vCPUs (AMD EPYC).", "r²SCAN bands of the undoped cell with carriers in a uniform background in VASP (32 atoms): 327 s on 16 vCPUs (AMD EPYC).", "TASK bands of the doped cell in VASP (32 atoms): 394 s on 16 vCPUs (AMD EPYC).", "TASK bands of the undoped cell in VASP (32 atoms): 283 s on 16 vCPUs (Intel Xeon).", "TASK bands of the undoped cell with carriers in a uniform background in VASP (32 atoms): 297 s on 16 vCPUs (AMD EPYC).", "LAK bands of the doped cell in VASP (32 atoms): 401 s on 16 vCPUs (AMD EPYC).", "LAK bands of the undoped cell in VASP (32 atoms): 211 s on 16 vCPUs (Intel Xeon).", "LAK bands of the undoped cell with carriers in a uniform background in VASP (32 atoms): 517 s on 16 vCPUs (Intel Xeon).", "HSE06 bands of the doped cell in VASP (32 atoms): 744 s on 16 vCPUs (AMD EPYC).", "HSE06 bands of the undoped cell in VASP (32 atoms): 631 s on 16 vCPUs (AMD EPYC).", "HSE06 bands of the undoped cell with carriers in a uniform background in VASP (32 atoms): 541 s on 16 vCPUs (Intel Xeon)."]}